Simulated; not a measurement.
{"formula": "NH4HCO2", "space_group": "Pc", "property": "relaxed structure and formation energy", "method": {"name": "r²SCAN+rVV10", "program": "dft", "known_error": "On molecular and organic crystals with hydrogen in our tests, none with a Hubbard U, it put 14 formation energies 0.1 eV per atom below their measured enthalpies, and made volumes 5% too small, on average. Its competing phases and elements may have used any of our builds. Put on one zero, their energies agreed within 0.13 meV per atom in nine of ten, but about one magnetic run in fifty ended in another state."}, "notes": ["A learned potential took the relaxation's first steps, and DFT finished it. No distortion of lower symmetry was looked for, except any that an order of spins or orbitals brings, so the crystal may be unstable against one.", "The hull is built from a list of measured and predicted phases of these elements, in the same method. Most of those were relaxed by a learned potential and then loosely by DFT, which in a few left the potential's cell as it was.", "The formation energy leaves out zero-point energy, which matters with so much hydrogen, and in our tests those of compounds rich in N–H bonds lay 0.06 to 0.19 eV per atom below their measured enthalpies.", "The cohesive energy is relative to free atoms, and not to free molecules.", "An organic compound can lie far above the hull and still keep, since its bonds change only over high barriers.", "A label such as H1 counts that element's sites, in the structure's order.", "The formation energy is relative to graphite, H₂ molecules, O₂ molecules and N₂ molecules.", "Our list of phases has no other structure of this formula, so none was compared.", "In a crystal of molecules, the gap in r²SCAN+rVV10 was typically 35 to 45% narrower than by G₀W₀ in our tests."], "values": {"formation_energy_eV_per_atom": -0.752, "energy_above_hull_meV_per_atom": 56, "cohesive_energy_eV_per_atom": 4.07, "band_gap_eV": 5.03, "gap_is_direct": false, "least_direct_gap_eV": 5.09, "density_g_per_cm3": 1.39, "volume_Å3_per_atom": 8.35, "magnetic_order": "none", "dimensions_of_bonding": 0, "is_polar": true, "nearest_neighbours_Å": {"H–N": 1.03, "C–H": 1.11, "C–O": 1.26}, "neighbours": {"C": "1 H at 1.11 Å and 2 O at 1.26 Å (O–C–O 125°)", "H1": "1 C at 1.11 Å", "H2, H4 and H5": "1 N at 1.03 to 1.04 Å, facing 1 O at 1.76 to 1.88 Å (N–H···O 155 to 177°)", "H3": "1 N at 1.04 Å, facing 1 O at 1.74 Å (N–H···O 178°)", "O1 and O2": "1 C at 1.26 Å", "N": "4 H (1 at 1.03 and 3 at 1.04 Å)"}, "lowest_mixture_of_other_formulas": [{"formula": "(NH4)2CO3·H2O", "space_group": "Pnma", "share_of_atoms": 0.944, "formation_energy_eV_per_atom": -0.855, "structure_is_from": "OQMD"}, {"formula": "C", "share_of_atoms": 0.056}], "energy_above_that_mixture_meV_per_atom": 56}, "measured": ["Measured: formation enthalpy -567.5 kJ/mol, or -0.6535 eV/atom (quoted from a thermochemical compilation).", "Measured: formation enthalpy -567.5 kJ/mol (quoted from a thermochemical compilation).", "Measured: formation enthalpy -0.6535 eV/atom (quoted from a thermochemical compilation)."], "structure": {"cell": {"a": 3.577, "b": 4.654, "c": 9.025, "beta": 89.22}, "sites": [["C", "2a", 0, 0.1224, 0], ["H", "2a", 0.0095, 0.06, 0.4209], ["H", "2a", 0.3196, 0.4042, 0.2006], ["H", "2a", 0.334, 0.237, 0.6708], ["H", "2a", 0.6471, 0.3917, 0.7875], ["H", "2a", 0.6713, 0.4607, 0.603], ["O", "2a", 0.0797, 0.0719, 0.1328], ["O", "2a", 0.9093, 0.3646, 0.9499], ["N", "2a", 0.493, 0.4194, 0.6919]], "relaxed_in": "r²SCAN+rVV10", "before_relaxation": {"source": "a calculated one from the Materials Project", "space_group": "Pc", "cell": {"a": 3.906, "b": 4.724, "c": 9.183, "beta": 92.89}, "sites": [["C", "2a", 0, 0.1293, 0], ["H", "2a", 0.0051, 0.0454, 0.4188], ["H", "2a", 0.336, 0.4073, 0.1938], ["H", "2a", 0.3553, 0.2359, 0.6649], ["H", "2a", 0.6442, 0.3931, 0.7884], ["H", "2a", 0.6635, 0.4635, 0.6056], ["O", "2a", 0.1194, 0.0778, 0.1286], ["O", "2a", 0.8754, 0.3653, 0.9565], ["N", "2a", 0.4999, 0.4189, 0.6895]]}}, "notes_on_the_results": {"notes": ["The strongest bonds, judged by their lengths, form separate NH₄ and HCO₂ groups, and the shortest contact between those is H–O at 1.74 Å. Between atoms other than H it is O–N at 2.78 Å.", "No moments survive from a start with parallel spins.", "The band gap is indirect, from the zone-boundary point k = (0, 0.5, 0) to the zone-boundary point k = (0.5, 0.5, 0). The least direct gap lies at the zone-boundary point k = (0.5, 0.5, 0). Here k is in the reciprocal axes of the conventional cell."]}, "run_times": {"relaxation_and_ground_state": ["r²SCAN+rVV10 single point (18 atoms, 60 k-points, spin-polarised): 6 s on 16 vCPUs (AMD EPYC).", "r²SCAN+rVV10 relaxation, 2 runs (18 atoms): 17 s (60 k-points, 10 steps) and 28 s (252 k-points, 2 steps) on 4 vCPUs.", "r²SCAN+rVV10 single point with band energies, 2 runs (18 atoms, 60 k-points): 5 s (bands at 30 k-points) and 9 s (bands at 150 k-points) on 16 vCPUs.", "r²SCAN+rVV10 single point with band energies (18 atoms, 60 k-points, bands at 19 k-points): 5 s on 4 vCPUs (AMD EPYC 9R45).", "Together these used 8.7 vCPU-minutes."]}}